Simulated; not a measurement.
{"formula": "Ba2Ag15Sn2", "space_group": "R-3m", "property": "relaxed structure and formation energy", "method": {"name": "r²SCAN", "program": "dft", "known_error": "On alloys and other crystals with few anions or none in our tests, it missed measured formation enthalpies by 0.05 eV per atom and volumes by 1.5% on average. Its competing phases and elements may have used any of our builds. Put on one zero, their energies agreed within 0.13 meV per atom in nine of ten, but about one magnetic run in fifty ended in another state."}, "notes": ["A learned potential took the relaxation's first steps, and DFT finished it. No distortion of lower symmetry was looked for, except any that an order of spins or orbitals brings, so the crystal may be unstable against one.", "The values with spin–orbit coupling rest on a further run, with no atom moved. All the others leave it out.", "The hull is built from a list of measured and predicted phases of these elements, in the same method. Most of those were relaxed by a learned potential and then loosely by DFT, which in a few left the potential's cell as it was.", "In our tests the cohesive energies of 22 transition metals missed by 0.4 eV per atom on average, and a compound carries its elements' errors in proportion.", "The states at the Fermi level are averaged over about 0.1 eV.", "A label such as Ag1 counts that element's sites, in the structure's order.", "The formation energy is relative to bcc Ba, fcc Ag and grey Sn.", "Our list of phases has no other structure of this formula, so none was compared.", "r²SCAN puts grey tin, the reference for Sn, about 0.1 eV per atom too far below white tin, the metal (against the real difference in Mehl et al., arXiv:2010.07168). So a metal's formation energy can be about 0.1 eV too high for each Sn atom, as our fit to measured intermetallics also finds, with a wide scatter. That changes its energy above the hull only where elemental Sn is a competing phase."], "structure": {"cell": {"a": 9.96, "c": 14.132}, "sites": [["Ba", "6c", 0, 0, 0.3468], ["Ag", "9d", 0.5, 0, 0.5], ["Ag", "18f", 0.3062, 0, 0], ["Ag", "18h", 0.1659, 0.8341, 0.1773], ["Sn", "6c", 0, 0, 0.1001]], "relaxed_in": "r²SCAN", "before_relaxation": {"source": "a calculated one from the Alexandria database", "space_group": "R-3m", "cell": {"a": 10.036, "c": 14.4}, "sites": [["Ba", "6c", 0, 0, 0.3454], ["Ag", "9d", 0.5, 0, 0.5], ["Ag", "18f", 0.3059, 0, 0], ["Ag", "18h", 0.1665, 0.8335, 0.1768], ["Sn", "6c", 0, 0, 0.0994]]}}, "values": {"formation_energy_eV_per_atom": -0.105, "energy_above_hull_meV_per_atom": 79, "cohesive_energy_eV_per_atom": 2.93, "band_gap_eV": 0.0, "states_at_fermi_level_per_eV_per_atom": 0.38, "unenhanced_sommerfeld_coefficient_mJ_per_K2_per_mol_of_atoms": 0.89, "density_g_per_cm3": 8.74, "volume_Å3_per_atom": 21.3, "magnetic_order": "none", "formation_energy_with_spin_orbit_eV_per_atom": -0.105, "band_gap_with_spin_orbit_eV": 0.0, "states_at_fermi_level_with_spin_orbit_per_eV_per_atom": 0.38, "dimensions_of_bonding": 3, "is_polar": false, "nearest_neighbours_Å": {"Ag–Ag": 2.82, "Sn–Sn": 2.83, "Ba–Ag": 3.47}, "neighbours": {"Ba": "18 Ag at 3.47 to 3.84 Å, 1 Sn at 3.49 Å and 1 Ba at 4.33 Å", "Ag1": "8 Ag (4 at 2.82 and 4 at 2.87 Å), 2 Sn at 3.03 Å and 2 Ba at 3.84 Å [icosahedron]", "Ag2": "8 Ag at 2.82 to 3.05 Å, 2 Sn at 3.36 Å and 2 Ba at 3.47 Å", "Ag3": "8 Ag at 2.87 to 2.94 Å, 1 Sn at 3.06 Å and 3 Ba (1 at 3.52, 1 at 3.70 and 1 at 3.73 Å) [icosahedron]", "Sn": "1 Sn at 2.83 Å, 12 Ag (3 at 3.03, 3 at 3.06 and 6 at 3.36 Å) and 1 Ba at 3.49 Å"}, "lowest_mixture_of_other_formulas": [{"formula": "Ag", "share_of_atoms": 0.684}, {"formula": "BaAgSn", "space_group": "Imm2", "share_of_atoms": 0.316, "formation_energy_eV_per_atom": -0.583, "structure_is_from": "OQMD"}], "energy_above_that_mixture_meV_per_atom": 79}, "notes_on_the_results": {"notes": ["No lower state came from starting with parallel spins."]}, "run_times": {"relaxation_and_ground_state": ["The learned potential PET-MAD, first guess at the structure, which DFT may not use (19 atoms): 9 s on 4 vCPUs (AMD EPYC).", "r²SCAN single point, 2 runs (19 atoms): 29 s (108 k-points, light settings) and 31 s (3×3×3 k-mesh, spin-polarised) on 4 vCPUs (Intel Xeon).", "r²SCAN single point, 3 runs (19 atoms): from 15 s (108 k-points, spin-polarised, light settings) to 24 s (256 k-points) on 16 vCPUs (Intel Xeon), summing to 61 s.", "r²SCAN relaxation (19 atoms, 108 k-points, 6 steps): 28 s on 16 vCPUs (Intel Xeon).", "r²SCAN single point with band energies (19 atoms, 112 k-points, bands at 101 k-points): 49 s on 16 vCPUs (AMD EPYC).", "r²SCAN single point with density of states (19 atoms, 50 k-points, 400-point k-mesh for the density of states): 36 s on 16 vCPUs (Intel Xeon).", "r²SCAN+SOC single point with density of states (19 atoms, 50 k-points, 400-point k-mesh for the density of states): 69 s on 16 vCPUs (Intel Xeon).", "Together these used 69 vCPU-minutes."]}}